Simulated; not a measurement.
{"formula": "La6RuRhIr2", "space_group": "R3", "property": "electric field gradients and quadrupole couplings", "method": {"name": "r²SCAN", "program": "dft", "known_error": "These runs use's own PAW data, which differ from the ground state's."}, "notes": ["The gradients are for atoms at rest. Vzz is the tensor's principal value of largest size. A coupling is the size of eQVzz/h, for the isotope's tabulated quadrupole moment Q (Stone, IAEA, INDC(NDS)-0833, 2021). A site's number counts its element's sites in the structure's order.", "Spin–orbit coupling is left out, which can move the gradients at and beside Ir. In our tests it moved some heavy elements' by next to nothing, and Bi's in Bi₂Se₃ by over half."], "caution": "Some of these results are doubtful; see the notes after them.", "structure": {"cell": {"a": 7.222, "c": 19.573}, "sites": [["La", "9b", -0.0029, 0.6621, 0], ["La", "9b", -0.0003, 0.33, 0.5015], ["Ru", "3a", 0, 0, 0.5882], ["Rh", "3a", 0, 0, 0.0863], ["Ir", "3a", 0, 0, 0.2483], ["Ir", "3a", 0, 0, 0.7503]], "relaxed_in": "r²SCAN", "starting_structure": "a calculated one from the Alexandria database"}, "values": {"sites": {"La1": {"Vzz_1e21_V_per_m2": 7.4, "asymmetry": 0.97, "isotope": "139La", "quadrupole_coupling_size_MHz": 36.8, "highest_NQR_line_MHz": 7.1}, "La2": {"Vzz_1e21_V_per_m2": 6.63, "asymmetry": 0.59, "isotope": "139La", "quadrupole_coupling_size_MHz": 33.0, "highest_NQR_line_MHz": 6.82}, "Ru": {"Vzz_1e21_V_per_m2": -5.81, "asymmetry": 0.0, "isotope": "101Ru", "quadrupole_coupling_size_MHz": 64.6, "highest_NQR_line_MHz": 19.4}, "Rh": {"Vzz_1e21_V_per_m2": -6.12, "asymmetry": 0.0}, "Ir1": {"Vzz_1e21_V_per_m2": -16.9, "asymmetry": 0.0, "Vzz_axis": "along c (towards a neighbouring Rh)", "isotope": "191Ir", "quadrupole_coupling_size_MHz": 333, "highest_NQR_line_MHz": 166}, "Ir2": {"Vzz_1e21_V_per_m2": -17.3, "asymmetry": 0.0, "Vzz_axis": "along c (towards a neighbouring Ru)", "isotope": "191Ir", "quadrupole_coupling_size_MHz": 341, "highest_NQR_line_MHz": 170}}}, "ground_state": {"method": "r²SCAN", "program": "dft", "energy_above_hull_meV_per_atom": 36, "magnetic_order": "none"}, "notes_on_the_results": {"notes": ["By Löwdin's projections in the DFT code, Ir1's d orbitals hold 8.14 electrons, and dxy + dx²−y² − (dxz + dyz)/2 − dz² is +0.03, with z along the axis of Vzz; Ir2's d orbitals hold 8.14 electrons, and dxy + dx²−y² − (dxz + dyz)/2 − dz² is +0.05, with z along the axis of Vzz. These counts move charge from anions to cations, so they compare only between sites with like neighbours, and to about 0.03 electron. A positive imbalance makes Vzz more positive, but uneven p orbitals, which aren't counted, often outweigh it.", "The gradient at Ir1 and Ir2 is less sure than the known error says.", "At La1, La2, Ru and Rh, a coarser mesh of k-points may change the gradient by up to a quarter, or by 0.04 × 10²¹ V/m² where it is small.", "Where the asymmetry is near 1, Vzz's sign and axis say little."]}, "run_times": {"this_property": ["r²SCAN single point with electric field gradients (10 atoms, 12×12×12 k-mesh): 2.9 min on 16 vCPUs (Intel Xeon).", "r²SCAN single point with electric field gradients on a coarser k-mesh as a check (10 atoms, 9×9×9 k-mesh): 2.7 min on 4 vCPUs (Intel Xeon).", "r²SCAN single point (10 atoms, 7×7×7 k-mesh): 25 s on 16 vCPUs (AMD EPYC).", "Together these used 64 vCPU-minutes."]}}